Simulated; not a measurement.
{"title": "HF breaking the Si–Ge back bond of (*Ge)(*Si)SiF₂, with H₂O as the proton's relay, on Si₀.₅Ge₀.₅(100)-(2×1), with one H on each dimer atom (after 1 HF), at site 2", "sort": "cleavage of a back bond", "process": "chemical etching, by neutral molecules or atoms in a vacuum, with no ions, light or solvent", "equation": "(*Ge)(*Si)SiF₂ + HF(g) + H₂O(g) → (*Si)SiF₃ + *GeH + H₂O(g)", "notation": "A star marks an atom that is bound to the rest of the solid, a dot a dangling bond, and (g) one molecule or atom in the gas.", "surface": "Si₀.₅Ge₀.₅(100)-(2×1), with one H on each dimer atom. On the reacting Si atom, F took the place of H. The surface had already been through (*Ge)(*GeH)(*Si)SiF + HF(g) → (*Ge)(*Si)SiF₂ + *GeH₂. Each earlier step gave the lowest such product that a search found, whatever its barrier.", "molecules": ["HF, hydrogen fluoride", "H₂O, water"], "series": [{"series": "A molecule breaks one of a surface atom's bonds (the etchant: HF; the surface: Si₀.₅Ge₀.₅(100)-(2×1), with one H on each dimer atom; the site: 2; the bond: to *Ge (a back bond); the atom's end groups: F₂; the atom's bonds to the solid: 2; the earlier steps: 1 × HF)", "what_changes": "the proton's relay", "here": "H₂O"}, {"series": "A molecule breaks one of a surface atom's bonds (the etchant: HF; the proton's relay: H₂O; the surface: Si₀.₅Ge₀.₅(100)-(2×1), with one H on each dimer atom; the site: 2; the atom's end groups: F₂; the atom's bonds to the solid: 2; the earlier steps: 1 × HF; the kind of bond: one to the solid)", "what_changes": "the bond", "here": "to *Ge (a back bond)"}, {"series": "A molecule breaks one of a surface atom's bonds (the etchant: HF; the proton's relay: H₂O; the atom's end groups: F₂; the atom's bonds to the solid: 2; the earlier steps: 1 × HF; the kind of bond: one to the solid)", "what_changes": "the surface and its site, and where an atom has unlike bonds the one that breaks", "here": "Si₀.₅Ge₀.₅(100)-(2×1), with one H on each dimer atom; site 2; (*Ge)(*Si)SiF₂; bond to *Ge (a back bond)"}, {"series": "A molecule breaks one of a surface atom's bonds (the etchant: HF; the proton's relay: H₂O; the surface: Si₀.₅Ge₀.₅(100)-(2×1), with one H on each dimer atom; the site: 2; the atom's end groups at first: F; the kind of bond: one to the solid; the earlier steps' gas: HF)", "what_changes": "the number of earlier steps on that atom, and where an atom has unlike bonds the one that breaks", "here": "1, (*Ge)(*Si)SiF₂, bond to *Ge (a back bond)"}], "method": {"slab": "The slab was cut from the bulk crystal, with 7 atomic layers and an H-capped back. The lowest 2 layers and their H are held. For this record DFT relaxed all but the 32 held atoms of the slab's 82 (Ge₂₈Si₂₈H₂₄F₂), in a periodic cell of 11.07 by 11.07 Å at 90° (1.22 nm²) that is 27.5 Å high.", "dft": "Plane-wave PAW DFT, with a cutoff of 570 eV (around which the plane waves fade out), a 2×2 mesh of k-points shifted from Γ by 0.5 and 0.5 of a step, Gaussian smearing of 0.01 eV and a dipole correction. Each gas is one molecule in a box, at the same cutoff. Structures were converged on r²SCAN+rVV10's own forces, to 0.03 eV/Å unless a doubt says otherwise, by our optimiser, in which a learned potential only chooses the next point. Each energy is then a single point with a search for lower electronic states, magnetic ones included. The values in HSE06-D3(BJ), rev-vdW-DF2, RPBE and ωB97M-V are such single points on r²SCAN+rVV10's structures, and not those methods' own minima or saddles. RPBE has no dispersion term, so can put a state that dispersion binds, as it does a large adsorbed molecule, far too high.", "search": "Paths were searched with the potential PET-MAD (PET-MAD-S 1.6, learned from r²SCAN without spin), with D3(BJ) added. From 1 choice of reacting atoms it relaxed 154 poses with the bonds half made, tried to climb from 5 of them to saddles, and drove the bonds from 16 other starts, and found 13 paths, repeats included. 7 of the lowest paths were then tried in DFT. The record gives one that runs downhill from the gas if there is one, and otherwise the lowest, preferring those without side reactions. Each saddle has a negative curvature in DFT, and was followed down on both sides. A lower path, or another reaction altogether, may exist. Any barrier between the gas and the path's start wasn't searched for in DFT. Beside those counts, a second search from 22 new starts, with another learned potential, offered DFT two further paths. The lowest product was also sought by a second search, from new starts.", "clusters": "A value “on a cluster” is the slab's in ωB97M-V, plus the named method's less ωB97M-V's on H15F3Ge4OSi2, which is cut from each structure around the reacting atoms, with H on its 11 cut bonds. A gas is its own cluster. Those runs are the DFT code's, all-electron and scalar-relativistic, with the functionals in x2c-TZVPPall with added diffuse functions, and with no counterpoise correction. CCSD(T) is on restricted Hartree–Fock orbitals, with a frozen core and frozen natural orbitals, in x2c-TZVPPall, and MP2 adds the step to x2c-QZVPPall with diffuse functions, without extrapolating. Whatever the cluster leaves out, such as most of a molecule's binding by dispersion, stays the hybrid's. As a test of the cut, the change from r²SCAN+rVV10 to ωB97M-V in the barrier differs by 0.02 eV between cluster and slab, or 2% of that value.", "zero_point_terms": "They are harmonic, from the vibrations of 14 atoms at and around the reacting bonds, with all the others held.", "warnings": "The optimiser's points go through the program's interface for dynamics, which can warn of a trajectory's energy whenever the search jumps to an unrelated structure. A real change of electronic state at a given structure shows against its single point, and is then listed as a doubt."}, "known_errors": ["Where 17 saddles from the same search were set against experiments, mostly for small molecules on silicon and metals, r²SCAN+rVV10's energy from the gas was off by 0.38 eV on average (70% of their mean size), and too low in 16. Against seven measured activation energies of eliminations from silanes, halodisilanes and germanes in the gas, r²SCAN+rVV10 with zero-point terms was off by 0.18 eV on average (8%), and missed our mark on the changes between like reactions (0.28 eV off, or about 100% of their mean size). On those molecules ωB97M-V (7%) and CCSD(T) (5%) met our marks. The highest step of one atom's removal didn't predict the measured activation energies of eight whole etches of Si and SiO₂, and missed our mark. Three of those, all by halogens or their atoms, had a stage for which no path to a stable product was found, and the other five were off by 0.8 eV on average (about 80%).", "In a random 44 steps with a whole barrier, a harder search from another seed moved that by a mean 0.04 eV (3%), and lowered no highest saddle by over 0.05 eV, but in two it found only a barrier 0.3 or 0.5 eV (5 or 48%) higher. Of eight with a partial or stray path, it lowered one by 1.05 eV (75% of those barriers' mean). Of 11 with no barrier, it gave a saddle in one. ", "Energies are electronic ones, extrapolated to no smearing, with no zero-point, thermal or entropy terms and no spin–orbit coupling. They hold for this slab and coverage, and the slab's size wasn't varied for this case.", "A surface that earlier steps prepared may not be in its lowest form. "], "doubts": ["The alloy is one random arrangement, with each layer half Ge and every dimer Si–Ge, whereas Ge gathers at a real face.", "Some of these results are doubtful; see the notes after them."], "reacting_bonds": {"mechanism_searched": "The reacting Si atom gains F, and the Ge atom from which it parts gains H. The proton goes by way of H₂O, which takes it and gives up one of its own.", "site_and_mechanism": "by a relay", "bonds_to_form": ["Si49–F83", "O85–H84", "Ge41–H86"], "bonds_to_break": ["F83–H84", "O85–H86", "Si49–Ge41"]}, "outcome": "One saddle was found on the path.", "values": [{"quantity": "barrier", "definition": "The energy of the saddle less that of the adsorbed complex. The path itself starts 0.06 eV above the latter, and no barrier between those two was calculated.", "eV": {"r²SCAN+rVV10": 1.06, "CCSD(T) on a cluster": 1.38, "HSE06-D3(BJ)": 1.27, "rev-vdW-DF2": 1.09, "RPBE": 1.4, "ωB97M-V": 1.31}, "agreement": "The slab's 4 methods with dispersion span 0.25 eV, or 24% of r²SCAN+rVV10's value.", "zero_point_term_to_add_eV": {"r²SCAN+rVV10": -0.05}}, {"quantity": "saddle's energy from the gas"}, {"quantity": "reverse barrier", "definition": "The energy of the saddle less that of the path's end.", "eV": {"r²SCAN+rVV10": 1.4, "CCSD(T) on a cluster": 1.79, "HSE06-D3(BJ)": 1.46, "rev-vdW-DF2": 1.28, "RPBE": 1.39, "ωB97M-V": 1.71}, "agreement": "The slab's 4 methods with dispersion span 0.43 eV, or 31% of r²SCAN+rVV10's value.", "zero_point_term_to_add_eV": {"r²SCAN+rVV10": 0.03}}, {"quantity": "adsorption energy", "definition": "The energy of the adsorbed complex less that of the reactants apart. It's negative where the gas binds, before it reacts. Only places near the reacting sites were searched.", "eV": {"r²SCAN+rVV10": -0.85, "CCSD(T) on a cluster": -0.71, "HSE06-D3(BJ)": -0.73, "rev-vdW-DF2": -0.75, "RPBE": -0.22, "ωB97M-V": -0.78}, "agreement": "The slab's 4 methods with dispersion agree on the sign, and span 0.12 eV, or 14% of r²SCAN+rVV10's value. RPBE, without dispersion, has the same sign as r²SCAN+rVV10.", "zero_point_term_to_add_eV": {"r²SCAN+rVV10": 0.17}}, {"quantity": "reaction energy", "definition": "The energy of the products apart less that of the reactants apart. It's negative where the step releases energy. The surface after was relaxed from this path's end, and may not be in its lowest form.", "eV": {"r²SCAN+rVV10": -1.12, "CCSD(T) on a cluster": -1.09, "HSE06-D3(BJ)": -0.89, "rev-vdW-DF2": -0.9, "RPBE": -0.52, "ωB97M-V": -1.13}, "agreement": "The slab's 4 methods with dispersion agree on the sign, and span 0.24 eV, or 21% of r²SCAN+rVV10's value. RPBE, without dispersion, has the same sign as r²SCAN+rVV10.", "zero_point_term_to_add_eV": {"r²SCAN+rVV10": 0.03}}, {"quantity": "reaction energy before anything leaves", "definition": "The energy of the path's end less that of the reactants apart. In r²SCAN+rVV10 the path's end lies 0.21 eV above the lowest adsorbed product found.", "eV": {"CCSD(T) on a cluster": -1.12, "HSE06-D3(BJ)": -0.92, "rev-vdW-DF2": -0.94, "RPBE": -0.21, "ωB97M-V": -1.18}, "zero_point_term_to_add_eV": {"r²SCAN+rVV10": 0.09}}, {"quantity": "desorption energy of what leaves", "definition": "The energy of the products apart less that of the path's end. It includes the surface's relaxation afterwards, and no barrier to it was searched for. In r²SCAN+rVV10 the path's end lies 0.21 eV above the lowest adsorbed product found.", "eV": {"r²SCAN+rVV10": 0.07, "CCSD(T) on a cluster": 0.03, "HSE06-D3(BJ)": 0.03, "rev-vdW-DF2": 0.04, "RPBE": -0.31, "ωB97M-V": 0.05}, "agreement": "The slab's 4 methods with dispersion agree on the sign, and span 0.04 eV. RPBE, without dispersion, has the opposite sign to r²SCAN+rVV10.", "zero_point_term_to_add_eV": {"r²SCAN+rVV10": -0.06}}, {"quantity": "reaction energy to the lowest adsorbed product found", "definition": "The energy of a lower form of the path's end less that of the reactants apart. DFT had met it in this case's searches, and relaxed it again, but no path to it is given. The atoms that are to leave lie up to 4.1 Å from their places at the path's end, and the others up to 2.8 Å. No bond's length differs by over 15%.", "eV": {"r²SCAN+rVV10": -1.4, "HSE06-D3(BJ)": -1.13, "rev-vdW-DF2": -1.13, "RPBE": -0.48, "ωB97M-V": -1.41}, "agreement": "The slab's 4 methods with dispersion agree on the sign, and span 0.28 eV, or 20% of r²SCAN+rVV10's value. RPBE, without dispersion, has the same sign as r²SCAN+rVV10.", "zero_point_term_to_add_eV": {"r²SCAN+rVV10": 0.09}}, {"quantity": "desorption energy from the lowest adsorbed product found", "definition": "The energy of the products apart less that of this adsorbed product. It includes the surface's relaxation afterwards, and no barrier to it was searched for. It ends at the path's own surface after the step.", "eV": {"r²SCAN+rVV10": 0.28, "HSE06-D3(BJ)": 0.24, "rev-vdW-DF2": 0.23, "RPBE": -0.05, "ωB97M-V": 0.28}, "agreement": "The slab's 4 methods with dispersion agree on the sign, and span 0.05 eV, or 18% of r²SCAN+rVV10's value. RPBE, without dispersion, has the opposite sign to r²SCAN+rVV10.", "zero_point_term_to_add_eV": {"r²SCAN+rVV10": -0.06}}], "notes": ["A separate search over sites and conformers found no product of this equation alone that lies more than 0.05 eV below this path's."], "states": {"about": "All of these are r²SCAN+rVV10's, unless a key names another method. An atom's number is its place in the cell, and a bonded neighbour is any atom within about 1.3 times the sum of the covalent radii, which at a saddle can be a mere contact. Energies count from the surface before the step, with any arriving gas far away. An imaginary wavenumber is from DFT's curvature along a direction that the optimiser's model gave, so its size is a lower limit. Stiff vibrations are the harmonic ones above 1300 cm⁻¹, of the atoms around the reacting bonds alone. Bader's charges are left out where their basins were doubtful, and on a slab with covalent bonds between like atoms, where their signs can mislead. Löwdin's are on another scale, and are too positive by the electrons that their orbitals miss, as their mean shows. A slab's gap and edges are those of the whole thin slab at its k-points, surface states and underside included, so they aren't the material's own. Those points omit Γ, so they can overstate even the slab's gap, and serve only to compare states. Where a molecule has no bound empty level, its LUMO is a state of its box. The dipole is the whole cell's, and is positive where its positive end is on top.", "in_order": [{"state": "the surface before the step", "is": "a minimum", "lengths_Å": {"Si49–Ge41": 2.38}, "stiff_vibrations_per_cm": [2069], "bonded_neighbours_Å": {"Ge41": "Si49 2.38, Ge36 2.43, Ge56 2.45, Ge33 2.45", "Si49": "F81 1.60, F80 1.60, Si42 2.35, Ge41 2.38"}, "loewdin_charges_e": {"Ge41": -0.09, "Si49": 1.25, "mean of all atoms": 0.03}, "gap_eV": {"r²SCAN+rVV10": 1.71, "HSE06-D3(BJ)": 2.11}, "band_edges_from_the_vacuum_eV": {"r²SCAN+rVV10": {"highest_filled": -5.23, "lowest_empty": -3.52}, "HSE06-D3(BJ)": {"highest_filled": -5.45, "lowest_empty": -3.34}}, "dipole_e_Å": -0.11}, {"state": "the first arriving gas", "is": "a molecule of HF", "lengths_Å": {"F83–H84": 0.92}, "stiff_vibrations_per_cm": [4095], "bonded_neighbours_Å": {"F83": "H84 0.92", "H84": "F83 0.92"}, "loewdin_charges_e": {"F83": -0.46, "H84": 0.53, "mean of all atoms": 0.04}, "homo_lumo_gap_eV": {"r²SCAN+rVV10": 9.73, "HSE06-D3(BJ)": 10.74}}, {"state": "the second arriving gas", "is": "a molecule of H₂O", "lengths_Å": {"O85–H86": 0.96}, "stiff_vibrations_per_cm": [1643, 3811, 3912], "bonded_neighbours_Å": {"O85": "H86 0.96, H87 0.96", "H86": "O85 0.96"}, "loewdin_charges_e": {"O85": -0.73, "H86": 0.43, "mean of all atoms": 0.04}, "homo_lumo_gap_eV": {"r²SCAN+rVV10": 7.22, "HSE06-D3(BJ)": 7.97}}, {"state": "the adsorbed complex", "is": "a minimum off the path, the lowest that was found with the gas whole, which may lie at another site", "energy_eV": -0.85, "lengths_Å": {"O85–H84": 1.58, "F83–H84": 0.96, "O85–H86": 0.96, "H87–F81": 1.92, "F83–Ge46": 3.25}, "stiff_vibrations_per_cm": [1647, 2067, 3222, 3714, 3852], "bonded_neighbours_Å": {"Ge46": "Si53 2.38, Ge38 2.43, Ge54 2.44, Ge33 2.46", "F81": "Si49 1.62", "F83": "H84 0.96", "H84": "F83 0.96", "O85": "H86 0.96, H87 0.97", "H86": "O85 0.96", "H87": "O85 0.97"}, "loewdin_charges_e": {"Ge46": 0.03, "F81": -0.47, "F83": -0.5, "H84": 0.46, "O85": -0.66, "H86": 0.44, "H87": 0.42, "mean of all atoms": 0.03}, "gap_eV": {"r²SCAN+rVV10": 1.71, "HSE06-D3(BJ)": 2.11}, "dipole_e_Å": 0.1}, {"state": "the path's start", "is": "a minimum", "energy_eV": -0.79, "lengths_Å": {"Si49–F83": 2.92, "O85–H84": 1.55, "Ge41–H86": 4.73, "F83–H84": 0.96, "O85–H86": 0.97, "Si49–Ge41": 2.39}}, {"state": "the saddle", "is": "a saddle", "energy_eV": 0.21, "lengths_Å": {"Si49–F83": 1.63, "O85–H84": 0.98, "Ge41–H86": 1.99, "F83–H84": 2.8, "O85–H86": 1.09, "Si49–Ge41": 2.89}, "angles_deg": {"H84–F83–Si49": 107, "Ge41–Si49–F83": 73, "F83–H84–O85": 89, "H86–O85–H84": 102, "O85–H86–Ge41": 171, "Si49–Ge41–H86": 66}, "imaginary_wavenumber_per_cm": 99, "stiff_vibrations_per_cm": [1509, 1561, 1714, 1891, 3349, 3548], "bonded_neighbours_Å": {"Ge41": "Ge33 2.44, Ge36 2.45, Ge56 2.50, Si49 2.89", "Si49": "F81 1.62, F83 1.63, F80 1.64, Si42 2.40, Ge41 2.89", "F83": "Si49 1.63", "H84": "O85 0.98", "O85": "H84 0.98, H87 0.99, H86 1.09", "H86": "O85 1.09"}, "loewdin_charges_e": {"Ge41": -0.25, "Si49": 1.48, "F83": -0.49, "H84": 0.46, "O85": -0.48, "H86": 0.33, "mean of all atoms": 0.03}, "gap_eV": {"r²SCAN+rVV10": 1.54, "HSE06-D3(BJ)": 1.92}, "dipole_e_Å": 0.23}, {"state": "the path's end", "is": "a minimum", "lengths_Å": {"Si49–F83": 1.6, "O85–H84": 0.96, "Ge41–H86": 1.54, "F83–H84": 3.41, "O85–H86": 3.03, "Si49–Ge41": 3.62}, "stiff_vibrations_per_cm": [1638, 2019, 2037, 3759, 3850], "bonded_neighbours_Å": {"Ge41": "H86 1.54, Ge33 2.40, Ge36 2.42, Ge56 2.43", "Si49": "F81 1.59, F83 1.60, F80 1.60, Si42 2.37", "F83": "Si49 1.60", "H84": "O85 0.96", "O85": "H84 0.96, H87 0.96", "H86": "Ge41 1.54"}, "loewdin_charges_e": {"Ge41": 0.14, "Si49": 1.62, "F83": -0.47, "H84": 0.41, "O85": -0.71, "H86": -0.09, "mean of all atoms": 0.03}, "gap_eV": {"r²SCAN+rVV10": 1.79, "HSE06-D3(BJ)": 2.2}, "dipole_e_Å": -0.09}, {"state": "the surface after the step", "is": "a minimum", "lengths_Å": {"Si49–F83": 1.58, "Ge41–H86": 1.54, "Si49–Ge41": 3.71}, "stiff_vibrations_per_cm": [2034, 2077], "bonded_neighbours_Å": {"Ge41": "H86 1.54, Ge36 2.40, Ge56 2.42, Ge33 2.44", "Si49": "F83 1.58, F80 1.59, F81 1.59, Si42 2.33", "F83": "Si49 1.58", "H86": "Ge41 1.54"}, "loewdin_charges_e": {"Ge41": 0.12, "Si49": 1.65, "F83": -0.47, "H86": -0.07, "mean of all atoms": 0.03}, "gap_eV": {"r²SCAN+rVV10": 1.79, "HSE06-D3(BJ)": 2.2}, "band_edges_from_the_vacuum_eV": {"r²SCAN+rVV10": {"highest_filled": -5.34, "lowest_empty": -3.55}, "HSE06-D3(BJ)": {"highest_filled": -5.57, "lowest_empty": -3.37}}, "dipole_e_Å": -0.17}, {"state": "the leaving gas", "is": "a molecule of H₂O", "lengths_Å": {"O85–H84": 0.96}, "stiff_vibrations_per_cm": [1642, 3811, 3911], "bonded_neighbours_Å": {"H84": "O85 0.96", "O85": "H87 0.96, H84 0.96"}, "loewdin_charges_e": {"H84": 0.43, "O85": -0.73, "mean of all atoms": 0.04}, "homo_lumo_gap_eV": {"r²SCAN+rVV10": 7.22, "HSE06-D3(BJ)": 7.97}}]}, "structures": {"about": "Positions in Å of the reacting groups and the atoms that hold them, with the vacuum along +z. The minima and saddles are r²SCAN+rVV10's. The slab is periodic in its plane, so two bonded atoms may be printed a cell apart.", "the path's start": "Ge33 2.72 5.47 12.61; Ge36 5.57 2.83 12.46; Ge41 4.18 4.09 14.02; Si42 6.96 6.91 13.80; Si49 5.54 5.66 15.20; Ge56 3.23 2.15 15.17; F80 4.60 6.74 15.92; F81 6.48 5.03 16.32; F83 4.05 4.43 17.39; H84 3.35 5.06 17.56; O85 2.27 6.15 17.76; H86 1.41 5.94 17.38; H87 2.57 6.94 17.29", "the saddle": "Ge33 2.70 5.45 12.54; Ge36 5.59 2.86 12.48; Ge41 4.27 4.27 13.99; Si42 7.00 6.86 13.91; Si49 6.09 5.65 15.76; Ge56 3.29 2.22 15.03; F80 5.01 6.65 16.50; F81 7.39 5.85 16.70; F83 5.70 4.23 16.46; H84 2.97 4.36 17.05; O85 2.94 5.22 16.59; H86 3.41 4.99 15.63; H87 3.62 5.84 16.97", "the path's end": "Ge33 2.61 5.49 12.50; Ge36 5.59 2.83 12.42; Ge41 4.04 4.08 13.81; Si42 7.05 6.90 13.95; Si49 6.34 5.87 15.96; Ge56 3.27 2.19 15.13; F80 5.14 6.70 16.61; F81 7.54 6.02 17.00; F83 5.99 4.33 16.20; H84 2.66 4.62 16.91; O85 2.52 5.48 16.50; H86 4.79 5.22 14.52; H87 3.32 5.98 16.71"}, "notes_on_the_results": {"doubts": ["Another proposed path, which might be lower, came to nothing in DFT. It reacted in another way first."]}, "run_times": ["r²SCAN+rVV10 relaxation, with the learned potential PET-MAD choosing the steps, 12 runs (80 to 87 atoms): 55 to 356 s each on 16 vCPUs (AMD EPYC, Intel Xeon, Intel Xeon 6975P-C).", "r²SCAN+rVV10 single point, with a search for lower electronic states, 15 runs (80 to 87 atoms): 101 to 212 s each on 16 vCPUs (AMD EPYC, Intel Xeon, Intel Xeon 6975P-C).", "search for the lowest product with the learned potential PET-MAD and D3(BJ), 3 runs (82 to 87 atoms): 157 to 285 s each on 16 vCPUs (AMD EPYC, Intel Xeon).", "r²SCAN+rVV10 relaxation of a molecule in the DFT code, with the learned potential PET-MAD choosing the steps, 3 runs (2 to 3 atoms): 11 to 13 s each on 8 vCPUs (AMD EPYC).", "r²SCAN+rVV10 single point of a molecule in the DFT code, with a search for lower electronic states, 3 runs (2 to 3 atoms): 12 to 24 s each on 8 vCPUs (AMD EPYC).", "relaxations with the learned potential PET-MAD and D3(BJ) (82 atoms): 202 s on 8 vCPUs (AMD EPYC).", "search for the step's paths with the learned potential PET-MAD and D3(BJ) (87 atoms): 3,319 s on 16 vCPUs (AMD EPYC).", "starts for a second search with the learned potential PET-MAD and D3(BJ) (87 atoms): 286 s on 8 vCPUs (AMD EPYC).", "searches for saddles and their ends with a learned potential, and not DFT (87 atoms): 244 s on one shared H100.", "single points on a second search's paths with the learned potential PET-MAD and D3(BJ) (87 atoms): 133 s on 4 vCPUs (AMD EPYC).", "r²SCAN+rVV10 search for saddles and their ends in the DFT code, with the learned potential PET-MAD choosing the steps (87 atoms): 6,162 s on 16 vCPUs (AMD EPYC).", "first guesses at the step's saddles with the learned potential PET-MAD and D3(BJ) (84 atoms): 165 s on 16 vCPUs (AMD EPYC).", "relaxations with a learned potential, and not DFT (84 atoms): 27 s on one shared H100.", "checks of the proposed structures with the learned potential PET-MAD and D3(BJ) (84 atoms): 11 s on 8 vCPUs (AMD EPYC).", "rev-vdW-DF2 single point of a molecule in the DFT code, with a search for lower electronic states, 3 runs (2 to 3 atoms): 9 to 13 s each on 8 vCPUs (AMD EPYC).", "RPBE single point of a molecule in the DFT code, with a search for lower electronic states, 3 runs (2 to 3 atoms): 6 to 11 s each on 8 vCPUs (AMD EPYC).", "HSE06-D3(BJ) single point of a molecule in the DFT code, with a search for lower electronic states, 3 runs (2 to 3 atoms): 12 to 17 s each on 8 vCPUs (AMD EPYC).", "ωB97M-V single point of a molecule in the DFT code, with a search for lower electronic states, 3 runs (2 to 3 atoms): 30 to 32 s each on 8 vCPUs (AMD EPYC).", "rev-vdW-DF2 single point, with a search for lower electronic states, 2 runs (82 to 87 atoms): 102 to 106 s each on 16 vCPUs (Intel Xeon, Intel Xeon 6975P-C).", "RPBE single point, with a search for lower electronic states, 2 runs (82 to 87 atoms): 74 to 86 s each on 16 vCPUs (AMD EPYC, Intel Xeon 6975P-C).", "HSE06-D3(BJ) single point, with a search for lower electronic states (82 atoms): 21 s on one H200.", "ωB97M-V single point, with a search for lower electronic states (82 atoms): 53 s on one H200.", "rev-vdW-DF2 single points on 4 structures in the DFT code, with a search for lower electronic states (87 atoms): 356 s on 16 vCPUs (AMD EPYC).", "RPBE single points on 4 structures in the DFT code, with a search for lower electronic states (87 atoms): 299 s on 16 vCPUs (AMD EPYC).", "HSE06-D3(BJ) single points on 4 structures in the DFT code, with a search for lower electronic states (87 atoms): 75 s on one H200.", "ωB97M-V single points on 4 structures in the DFT code, with a search for lower electronic states (87 atoms): 238 s on one H200.", "r²SCAN+rVV10 force constants by finite differences in the DFT code, 6 runs (82 to 87 atoms): 575 to 2,258 s each on 16 vCPUs (AMD EPYC, Intel Xeon, Intel Xeon 6975P-C).", "r²SCAN+rVV10 force constants by finite differences in the DFT code, 3 runs (2 to 3 atoms): 25 to 34 s each on 8 vCPUs (AMD EPYC).", "HSE06-D3(BJ) single point, with a search for lower electronic states (87 atoms): 23 s on one H100.", "ωB97M-V single point, with a search for lower electronic states (87 atoms): 76 s on one H100.", "single points of a molecule or a capped cluster in HSE06-D3(BJ), ωB97M-V, r²SCAN+rVV10, in a triple-zeta basis, in the DFT code, 8 runs (2 to 25 atoms): 3 to 46 s each on 8 vCPUs (AMD EPYC, Intel Xeon).", "CCSD(T) of a molecule or a capped cluster in a triple-zeta basis, with MP2 in a quadruple-zeta one, in the DFT code, 5 runs (20 to 25 atoms): 55 to 358 s each on 32 vCPUs (AMD EPYC, Intel Xeon).", "CCSD(T) of a molecule or a capped cluster in a triple-zeta basis, with MP2 in a quadruple-zeta one, in the DFT code, 3 runs (2 to 3 atoms): 4 to 5 s each on 8 vCPUs (AMD EPYC)."]}